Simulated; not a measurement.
{"series": "X• + HF → X–F + H (X is the site's own atom), at the dangling bond that H112 leaves in a stack of SiO₂ on relaxed Si₀.₇₅Ge₀.₂₅(001), and in stacks of the same bonding, by the channel's share of Ge", "what_changes": "the channel's share of Ge", "about": "These values are gathered from the members' own records, and the series may have further members that aren't given here. A pair of members is compared in the methods that have both. The methods disagree on it if two put it in opposite orders, each by more than any stated margin, and it's otherwise too close to tell if one is within that margin. Signs are counted likewise. A percentage is null where the mean size is within the margin. Agreement between methods doesn't show that they're right.", "quantities": [{"quantity": "the barrier from the start, in eV", "methods_and_checks": [{"for": ["25%: a dangling bond on Ge, backed by three Si, with Si₀.₇₅Ge₀.₂₅"], "about": "Plane-wave PAW DFT, with waves that fade out about a cutoff of 510 eV and end at 561, the one k-point (¼, ¼, ¼) and 0.01 eV of Gaussian smearing. A learned potential proposed each route, and r²SCAN and HSE06 each relaxed its ends and its elastic band, unless a member's note says otherwise. The other hybrids are single points on HSE06's path, and the other functionals on r²SCAN's. Each member has its own lowest route, so the partner atoms can differ, as well as what the series changes. A route has a start and an end. Each is this route's own local minimum, with the reactants or the products side by side, and their lowest form can lie well under it. A site alone was relaxed once from the clean stack's structure, with no search for lower forms. Against 10 measured activation energies of H₂'s reaction with dangling bonds and of the H's loss, with zero-point terms, HSE06 was 0.35 eV off on average (16% of their size). That missed our marks, but beat predicting no change between like cases. The others' mean misses were: HISS 0.36 eV (17%), r²SCAN 0.39 eV (18%). At the Si and Ge of a channel, its barriers counted from H₂ in the gas were on average 0.33 eV too low (21%), and its energies to free an H atom 0.48 eV too high (18%). Some of the measured barriers count from H₂ dissolved in the oxide, which could move that first error by 0.1 eV (6%) either way. Those are all in Si, SiGe, SiC or SiO₂, and no other material's, passivant's or step's energy was checked. On SiO₂ on relaxed Si₀.₇₅Ge₀.₂₅(001): The alloy's order has two planes of pure Si and two of half Ge in turn, which a trend with depth will follow."}, {"for": ["75%: a dangling bond on Ge, backed by two Ge and one Si, with Si₀.₂₅Ge₀.₇₅"], "about": "Plane-wave PAW DFT, with waves that fade out about a cutoff of 510 eV and end at 561, the one k-point (¼, ¼, ¼) and 0.01 eV of Gaussian smearing. A learned potential proposed each route, and r²SCAN and HSE06 each relaxed its ends and its elastic band, unless a member's note says otherwise. The other hybrids are single points on HSE06's path, and the other functionals on r²SCAN's. Each member has its own lowest route, so the partner atoms can differ, as well as what the series changes. A route has a start and an end. Each is this route's own local minimum, with the reactants or the products side by side, and their lowest form can lie well under it. A site alone was relaxed once from the clean stack's structure, with no search for lower forms. Against 10 measured activation energies of H₂'s reaction with dangling bonds and of the H's loss, with zero-point terms, HSE06 was 0.35 eV off on average (16% of their size). That missed our marks, but beat predicting no change between like cases. The others' mean misses were: HISS 0.36 eV (17%), r²SCAN 0.39 eV (18%). At the Si and Ge of a channel, its barriers counted from H₂ in the gas were on average 0.33 eV too low (21%), and its energies to free an H atom 0.48 eV too high (18%). Some of the measured barriers count from H₂ dissolved in the oxide, which could move that first error by 0.1 eV (6%) either way. Those are all in Si, SiGe, SiC or SiO₂, and no other material's, passivant's or step's energy was checked. On SiO₂ on relaxed Si₀.₂₅Ge₀.₇₅(001): The alloy's order has two planes of pure Ge and two of half Ge in turn, which a trend with depth will follow."}], "members": [{"member": "25%: a dangling bond on Ge, backed by three Si, with Si₀.₇₅Ge₀.₂₅", "HSE06": 2.12, "HISS": 2.22, "LC-ωPBE": 2.23, "r²SCAN": 1.93, "r²SCAN+rVV10": 1.91, "RPBE": 2.06}, {"member": "75%: a dangling bond on Ge, backed by two Ge and one Si, with Si₀.₂₅Ge₀.₇₅"}]}, {"quantity": "the reverse barrier, in eV", "methods_and_checks": [{"for": ["25%: a dangling bond on Ge, backed by three Si, with Si₀.₇₅Ge₀.₂₅"], "about": "Plane-wave PAW DFT, with waves that fade out about a cutoff of 510 eV and end at 561, the one k-point (¼, ¼, ¼) and 0.01 eV of Gaussian smearing. A learned potential proposed each route, and r²SCAN and HSE06 each relaxed its ends and its elastic band, unless a member's note says otherwise. The other hybrids are single points on HSE06's path, and the other functionals on r²SCAN's. Each member has its own lowest route, so the partner atoms can differ, as well as what the series changes. A route has a start and an end. Each is this route's own local minimum, with the reactants or the products side by side, and their lowest form can lie well under it. A site alone was relaxed once from the clean stack's structure, with no search for lower forms. Against 10 measured activation energies of H₂'s reaction with dangling bonds and of the H's loss, with zero-point terms, HSE06 was 0.35 eV off on average (16% of their size). That missed our marks, but beat predicting no change between like cases. The others' mean misses were: HISS 0.36 eV (17%), r²SCAN 0.39 eV (18%). At the Si and Ge of a channel, its barriers counted from H₂ in the gas were on average 0.33 eV too low (21%), and its energies to free an H atom 0.48 eV too high (18%). Some of the measured barriers count from H₂ dissolved in the oxide, which could move that first error by 0.1 eV (6%) either way. Those are all in Si, SiGe, SiC or SiO₂, and no other material's, passivant's or step's energy was checked. On SiO₂ on relaxed Si₀.₇₅Ge₀.₂₅(001): The alloy's order has two planes of pure Si and two of half Ge in turn, which a trend with depth will follow."}, {"for": ["75%: a dangling bond on Ge, backed by two Ge and one Si, with Si₀.₂₅Ge₀.₇₅"], "about": "Plane-wave PAW DFT, with waves that fade out about a cutoff of 510 eV and end at 561, the one k-point (¼, ¼, ¼) and 0.01 eV of Gaussian smearing. A learned potential proposed each route, and r²SCAN and HSE06 each relaxed its ends and its elastic band, unless a member's note says otherwise. The other hybrids are single points on HSE06's path, and the other functionals on r²SCAN's. Each member has its own lowest route, so the partner atoms can differ, as well as what the series changes. A route has a start and an end. Each is this route's own local minimum, with the reactants or the products side by side, and their lowest form can lie well under it. A site alone was relaxed once from the clean stack's structure, with no search for lower forms. Against 10 measured activation energies of H₂'s reaction with dangling bonds and of the H's loss, with zero-point terms, HSE06 was 0.35 eV off on average (16% of their size). That missed our marks, but beat predicting no change between like cases. The others' mean misses were: HISS 0.36 eV (17%), r²SCAN 0.39 eV (18%). At the Si and Ge of a channel, its barriers counted from H₂ in the gas were on average 0.33 eV too low (21%), and its energies to free an H atom 0.48 eV too high (18%). Some of the measured barriers count from H₂ dissolved in the oxide, which could move that first error by 0.1 eV (6%) either way. Those are all in Si, SiGe, SiC or SiO₂, and no other material's, passivant's or step's energy was checked. On SiO₂ on relaxed Si₀.₂₅Ge₀.₇₅(001): The alloy's order has two planes of pure Ge and two of half Ge in turn, which a trend with depth will follow."}], "members": [{"member": "25%: a dangling bond on Ge, backed by three Si, with Si₀.₇₅Ge₀.₂₅", "HSE06": 0.48, "HISS": 0.66, "LC-ωPBE": 0.77, "r²SCAN": 0.38, "r²SCAN+rVV10": 0.37, "RPBE": 0.26}, {"member": "75%: a dangling bond on Ge, backed by two Ge and one Si, with Si₀.₂₅Ge₀.₇₅", "HSE06": 0.52, "HISS": 0.7, "LC-ωPBE": 0.84, "r²SCAN": 0.43, "r²SCAN+rVV10": 0.42, "RPBE": 0.29}], "agreement": {"margin": 0.05, "all methods": {"on_each_member's_sign": {"agree": 2, "disagree": 0}, "on_each_pair's_order": {"agree": 0, "disagree": 0, "too_close_to_tell": 1}}, "HISS against HSE06": {"on_each_member's_sign": {"agree": 2, "disagree": 0}, "on_each_pair's_order": {"agree": 0, "disagree": 0, "too_close_to_tell": 1}, "mean_difference": 0.18, "mean_absolute_difference_as_percent_of_the_mean_size": 36.0, "mean_absolute_difference_in_changes_between_members_as_percent_of_their_mean_size": null}, "LC-ωPBE against HSE06": {"on_each_member's_sign": {"agree": 2, "disagree": 0}, "on_each_pair's_order": {"agree": 0, "disagree": 0, "too_close_to_tell": 1}, "mean_difference": 0.305, "mean_absolute_difference_as_percent_of_the_mean_size": 61.0, "mean_absolute_difference_in_changes_between_members_as_percent_of_their_mean_size": null}, "r²SCAN against HSE06": {"on_each_member's_sign": {"agree": 2, "disagree": 0}, "on_each_pair's_order": {"agree": 0, "disagree": 0, "too_close_to_tell": 1}, "mean_difference": -0.095, "mean_absolute_difference_as_percent_of_the_mean_size": 19.0, "mean_absolute_difference_in_changes_between_members_as_percent_of_their_mean_size": null}, "r²SCAN+rVV10 against HSE06": {"on_each_member's_sign": {"agree": 2, "disagree": 0}, "on_each_pair's_order": {"agree": 0, "disagree": 0, "too_close_to_tell": 1}, "mean_difference": -0.105, "mean_absolute_difference_as_percent_of_the_mean_size": 21.0, "mean_absolute_difference_in_changes_between_members_as_percent_of_their_mean_size": null}, "RPBE against HSE06": {"on_each_member's_sign": {"agree": 2, "disagree": 0}, "on_each_pair's_order": {"agree": 0, "disagree": 0, "too_close_to_tell": 1}, "mean_difference": -0.225, "mean_absolute_difference_as_percent_of_the_mean_size": 45.0, "mean_absolute_difference_in_changes_between_members_as_percent_of_their_mean_size": null}}}, {"quantity": "the reaction energy, in eV", "methods_and_checks": [{"for": ["25%: a dangling bond on Ge, backed by three Si, with Si₀.₇₅Ge₀.₂₅"], "about": "Plane-wave PAW DFT, with waves that fade out about a cutoff of 510 eV and end at 561, the one k-point (¼, ¼, ¼) and 0.01 eV of Gaussian smearing. A learned potential proposed each route, and r²SCAN and HSE06 each relaxed its ends and its elastic band, unless a member's note says otherwise. The other hybrids are single points on HSE06's path, and the other functionals on r²SCAN's. Each member has its own lowest route, so the partner atoms can differ, as well as what the series changes. A route has a start and an end. Each is this route's own local minimum, with the reactants or the products side by side, and their lowest form can lie well under it. A site alone was relaxed once from the clean stack's structure, with no search for lower forms. Against 10 measured activation energies of H₂'s reaction with dangling bonds and of the H's loss, with zero-point terms, HSE06 was 0.35 eV off on average (16% of their size). That missed our marks, but beat predicting no change between like cases. The others' mean misses were: HISS 0.36 eV (17%), r²SCAN 0.39 eV (18%). At the Si and Ge of a channel, its barriers counted from H₂ in the gas were on average 0.33 eV too low (21%), and its energies to free an H atom 0.48 eV too high (18%). Some of the measured barriers count from H₂ dissolved in the oxide, which could move that first error by 0.1 eV (6%) either way. Those are all in Si, SiGe, SiC or SiO₂, and no other material's, passivant's or step's energy was checked. On SiO₂ on relaxed Si₀.₇₅Ge₀.₂₅(001): The alloy's order has two planes of pure Si and two of half Ge in turn, which a trend with depth will follow."}, {"for": ["75%: a dangling bond on Ge, backed by two Ge and one Si, with Si₀.₂₅Ge₀.₇₅"], "about": "Plane-wave PAW DFT, with waves that fade out about a cutoff of 510 eV and end at 561, the one k-point (¼, ¼, ¼) and 0.01 eV of Gaussian smearing. A learned potential proposed each route, and r²SCAN and HSE06 each relaxed its ends and its elastic band, unless a member's note says otherwise. The other hybrids are single points on HSE06's path, and the other functionals on r²SCAN's. Each member has its own lowest route, so the partner atoms can differ, as well as what the series changes. A route has a start and an end. Each is this route's own local minimum, with the reactants or the products side by side, and their lowest form can lie well under it. A site alone was relaxed once from the clean stack's structure, with no search for lower forms. Against 10 measured activation energies of H₂'s reaction with dangling bonds and of the H's loss, with zero-point terms, HSE06 was 0.35 eV off on average (16% of their size). That missed our marks, but beat predicting no change between like cases. The others' mean misses were: HISS 0.36 eV (17%), r²SCAN 0.39 eV (18%). At the Si and Ge of a channel, its barriers counted from H₂ in the gas were on average 0.33 eV too low (21%), and its energies to free an H atom 0.48 eV too high (18%). Some of the measured barriers count from H₂ dissolved in the oxide, which could move that first error by 0.1 eV (6%) either way. Those are all in Si, SiGe, SiC or SiO₂, and no other material's, passivant's or step's energy was checked. On SiO₂ on relaxed Si₀.₂₅Ge₀.₇₅(001): The alloy's order has two planes of pure Ge and two of half Ge in turn, which a trend with depth will follow."}], "members": [{"member": "25%: a dangling bond on Ge, backed by three Si, with Si₀.₇₅Ge₀.₂₅", "HSE06": 1.64, "HISS": 1.57, "LC-ωPBE": 1.46, "r²SCAN": 1.56, "r²SCAN+rVV10": 1.54, "RPBE": 1.8}, {"member": "75%: a dangling bond on Ge, backed by two Ge and one Si, with Si₀.₂₅Ge₀.₇₅", "HSE06": 1.51, "HISS": 1.44, "LC-ωPBE": 1.31, "r²SCAN+rVV10": 1.42, "RPBE": 1.63}]}, {"quantity": "the top's height over the separated reactants, with the site neutral, any molecule in the gas and any carrier at the band edge of the material that each member names, in eV", "methods_and_checks": [{"for": ["25%: a dangling bond on Ge, backed by three Si, with Si₀.₇₅Ge₀.₂₅"], "about": "Plane-wave PAW DFT, with waves that fade out about a cutoff of 510 eV and end at 561, the one k-point (¼, ¼, ¼) and 0.01 eV of Gaussian smearing. A learned potential proposed each route, and r²SCAN and HSE06 each relaxed its ends and its elastic band, unless a member's note says otherwise. The other hybrids are single points on HSE06's path, and the other functionals on r²SCAN's. Each member has its own lowest route, so the partner atoms can differ, as well as what the series changes. A route has a start and an end. Each is this route's own local minimum, with the reactants or the products side by side, and their lowest form can lie well under it. A site alone was relaxed once from the clean stack's structure, with no search for lower forms. Against 10 measured activation energies of H₂'s reaction with dangling bonds and of the H's loss, with zero-point terms, HSE06 was 0.35 eV off on average (16% of their size). That missed our marks, but beat predicting no change between like cases. The others' mean misses were: HISS 0.36 eV (17%), r²SCAN 0.39 eV (18%). At the Si and Ge of a channel, its barriers counted from H₂ in the gas were on average 0.33 eV too low (21%), and its energies to free an H atom 0.48 eV too high (18%). Some of the measured barriers count from H₂ dissolved in the oxide, which could move that first error by 0.1 eV (6%) either way. Those are all in Si, SiGe, SiC or SiO₂, and no other material's, passivant's or step's energy was checked. On SiO₂ on relaxed Si₀.₇₅Ge₀.₂₅(001): The alloy's order has two planes of pure Si and two of half Ge in turn, which a trend with depth will follow."}, {"for": ["75%: a dangling bond on Ge, backed by two Ge and one Si, with Si₀.₂₅Ge₀.₇₅"], "about": "Plane-wave PAW DFT, with waves that fade out about a cutoff of 510 eV and end at 561, the one k-point (¼, ¼, ¼) and 0.01 eV of Gaussian smearing. A learned potential proposed each route, and r²SCAN and HSE06 each relaxed its ends and its elastic band, unless a member's note says otherwise. The other hybrids are single points on HSE06's path, and the other functionals on r²SCAN's. Each member has its own lowest route, so the partner atoms can differ, as well as what the series changes. A route has a start and an end. Each is this route's own local minimum, with the reactants or the products side by side, and their lowest form can lie well under it. A site alone was relaxed once from the clean stack's structure, with no search for lower forms. Against 10 measured activation energies of H₂'s reaction with dangling bonds and of the H's loss, with zero-point terms, HSE06 was 0.35 eV off on average (16% of their size). That missed our marks, but beat predicting no change between like cases. The others' mean misses were: HISS 0.36 eV (17%), r²SCAN 0.39 eV (18%). At the Si and Ge of a channel, its barriers counted from H₂ in the gas were on average 0.33 eV too low (21%), and its energies to free an H atom 0.48 eV too high (18%). Some of the measured barriers count from H₂ dissolved in the oxide, which could move that first error by 0.1 eV (6%) either way. Those are all in Si, SiGe, SiC or SiO₂, and no other material's, passivant's or step's energy was checked. On SiO₂ on relaxed Si₀.₂₅Ge₀.₇₅(001): The alloy's order has two planes of pure Ge and two of half Ge in turn, which a trend with depth will follow."}], "members": [{"member": "25%: a dangling bond on Ge, backed by three Si, with Si₀.₇₅Ge₀.₂₅", "HSE06": 1.97, "HISS": 2.05, "LC-ωPBE": 2.11, "r²SCAN": 1.66, "r²SCAN+rVV10": 1.51}, {"member": "75%: a dangling bond on Ge, backed by two Ge and one Si, with Si₀.₂₅Ge₀.₇₅"}]}, {"quantity": "the reaction energy between the separated reactants and products, in eV", "methods_and_checks": [{"for": ["25%: a dangling bond on Ge, backed by three Si, with Si₀.₇₅Ge₀.₂₅"], "about": "Plane-wave PAW DFT, with waves that fade out about a cutoff of 510 eV and end at 561, the one k-point (¼, ¼, ¼) and 0.01 eV of Gaussian smearing. A learned potential proposed each route, and r²SCAN and HSE06 each relaxed its ends and its elastic band, unless a member's note says otherwise. The other hybrids are single points on HSE06's path, and the other functionals on r²SCAN's. Each member has its own lowest route, so the partner atoms can differ, as well as what the series changes. A route has a start and an end. Each is this route's own local minimum, with the reactants or the products side by side, and their lowest form can lie well under it. A site alone was relaxed once from the clean stack's structure, with no search for lower forms. Against 10 measured activation energies of H₂'s reaction with dangling bonds and of the H's loss, with zero-point terms, HSE06 was 0.35 eV off on average (16% of their size). That missed our marks, but beat predicting no change between like cases. The others' mean misses were: HISS 0.36 eV (17%), r²SCAN 0.39 eV (18%). At the Si and Ge of a channel, its barriers counted from H₂ in the gas were on average 0.33 eV too low (21%), and its energies to free an H atom 0.48 eV too high (18%). Some of the measured barriers count from H₂ dissolved in the oxide, which could move that first error by 0.1 eV (6%) either way. Those are all in Si, SiGe, SiC or SiO₂, and no other material's, passivant's or step's energy was checked. On SiO₂ on relaxed Si₀.₇₅Ge₀.₂₅(001): The alloy's order has two planes of pure Si and two of half Ge in turn, which a trend with depth will follow."}, {"for": ["75%: a dangling bond on Ge, backed by two Ge and one Si, with Si₀.₂₅Ge₀.₇₅"], "about": "Plane-wave PAW DFT, with waves that fade out about a cutoff of 510 eV and end at 561, the one k-point (¼, ¼, ¼) and 0.01 eV of Gaussian smearing. A learned potential proposed each route, and r²SCAN and HSE06 each relaxed its ends and its elastic band, unless a member's note says otherwise. The other hybrids are single points on HSE06's path, and the other functionals on r²SCAN's. Each member has its own lowest route, so the partner atoms can differ, as well as what the series changes. A route has a start and an end. Each is this route's own local minimum, with the reactants or the products side by side, and their lowest form can lie well under it. A site alone was relaxed once from the clean stack's structure, with no search for lower forms. Against 10 measured activation energies of H₂'s reaction with dangling bonds and of the H's loss, with zero-point terms, HSE06 was 0.35 eV off on average (16% of their size). That missed our marks, but beat predicting no change between like cases. The others' mean misses were: HISS 0.36 eV (17%), r²SCAN 0.39 eV (18%). At the Si and Ge of a channel, its barriers counted from H₂ in the gas were on average 0.33 eV too low (21%), and its energies to free an H atom 0.48 eV too high (18%). Some of the measured barriers count from H₂ dissolved in the oxide, which could move that first error by 0.1 eV (6%) either way. Those are all in Si, SiGe, SiC or SiO₂, and no other material's, passivant's or step's energy was checked. On SiO₂ on relaxed Si₀.₂₅Ge₀.₇₅(001): The alloy's order has two planes of pure Ge and two of half Ge in turn, which a trend with depth will follow."}], "members": [{"member": "25%: a dangling bond on Ge, backed by three Si, with Si₀.₇₅Ge₀.₂₅", "HSE06": 1.42, "HISS": 1.35, "LC-ωPBE": 1.28, "r²SCAN": 1.34, "r²SCAN+rVV10": 1.26, "RPBE": 1.61}, {"member": "75%: a dangling bond on Ge, backed by two Ge and one Si, with Si₀.₂₅Ge₀.₇₅", "HSE06": 1.3, "HISS": 1.22, "LC-ωPBE": 1.13, "r²SCAN": 1.22, "r²SCAN+rVV10": 1.15, "RPBE": 1.49}], "agreement": {"margin": 0.05, "all methods": {"on_each_member's_sign": {"agree": 2, "disagree": 0}, "on_each_pair's_order": {"agree": 1, "disagree": 0}}, "HISS against HSE06": {"on_each_member's_sign": {"agree": 2, "disagree": 0}, "on_each_pair's_order": {"agree": 1, "disagree": 0}, "mean_difference": -0.075, "mean_absolute_difference_as_percent_of_the_mean_size": 5.5, "mean_absolute_difference_in_changes_between_members_as_percent_of_their_mean_size": 8.3}, "LC-ωPBE against HSE06": {"on_each_member's_sign": {"agree": 2, "disagree": 0}, "on_each_pair's_order": {"agree": 1, "disagree": 0}, "mean_difference": -0.155, "mean_absolute_difference_as_percent_of_the_mean_size": 11.4, "mean_absolute_difference_in_changes_between_members_as_percent_of_their_mean_size": 25.0}, "r²SCAN against HSE06": {"on_each_member's_sign": {"agree": 2, "disagree": 0}, "on_each_pair's_order": {"agree": 1, "disagree": 0}, "mean_difference": -0.08, "mean_absolute_difference_as_percent_of_the_mean_size": 5.9, "mean_absolute_difference_in_changes_between_members_as_percent_of_their_mean_size": 0.0}, "r²SCAN+rVV10 against HSE06": {"on_each_member's_sign": {"agree": 2, "disagree": 0}, "on_each_pair's_order": {"agree": 1, "disagree": 0}, "mean_difference": -0.155, "mean_absolute_difference_as_percent_of_the_mean_size": 11.4, "mean_absolute_difference_in_changes_between_members_as_percent_of_their_mean_size": 8.3}, "RPBE against HSE06": {"on_each_member's_sign": {"agree": 2, "disagree": 0}, "on_each_pair's_order": {"agree": 1, "disagree": 0}, "mean_difference": 0.19, "mean_absolute_difference_as_percent_of_the_mean_size": 14.0, "mean_absolute_difference_in_changes_between_members_as_percent_of_their_mean_size": 0.0}}}]}